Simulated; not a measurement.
{"formula": "C7NClF4", "space_group": "Pca2_1", "property": "spin–orbit splittings at the band edges", "method": {"name": "r²SCAN with spin–orbit coupling", "program": "dft", "known_error": "In our tests on 11 semiconductors with no atom heavier than tellurium, r²SCAN's split-off energies were typically 5% under the measured ones (in Carrier and Wei, arXiv:cond-mat/0403409), while its gaps are usually too narrow, and its spin splittings have had only one test against measurement (Sakano et al., arXiv:1205.3005)."}, "notes": ["The bands, and so the gap, were made self-consistent with spin–orbit coupling, with no atom moved.", "The remaining notes are on the crystal's structure and ground state.", "In a crystal of molecules, the gap in r²SCAN+rVV10 was typically 35 to 45% narrower than by G₀W₀ in our tests."], "structure": {"cell": {"a": 11.385, "b": 6.121, "c": 9.848}, "sites": [["C", "4a", 0.0032, 0.0057, 0], ["C", "4a", 0.0351, 0.3494, 0.1219], ["C", "4a", 0.0741, 0.1432, 0.0808], ["C", "4a", 0.1031, 0.4783, 0.2062], ["C", "4a", 0.1844, 0.0735, 0.1251], ["C", "4a", 0.2126, 0.4063, 0.2502], ["C", "4a", 0.2524, 0.202, 0.2092], ["N", "4a", 0.0548, 0.11, 0.4359], ["Cl", "4a", 0.2064, 0.5625, 0.8578], ["F", "4a", 0.062, 0.6701, 0.2475], ["F", "4a", 0.0682, 0.5776, 0.5794], ["F", "4a", 0.1461, 0.1243, 0.7544], ["F", "4a", 0.2246, 0.8789, 0.0879]], "relaxed_in": "r²SCAN+rVV10", "starting_structure": "a measured one from the Crystallography Open Database"}, "values": {"r²SCAN_gap_without_the_coupling_eV": 3.63, "r²SCAN_gap_with_the_coupling_eV": 3.63, "valence_top_at": "Γ", "conduction_bottom_at": "Γ", "valence_spin_splitting_meV": 0, "valence_spin_splitting_coefficient_α_eV_Å": "under 0.05", "conduction_spin_splitting_meV": 0, "conduction_spin_splitting_coefficient_α_eV_Å": "under 0.05"}, "ground_state": {"method": "r²SCAN+rVV10", "program": "dft", "energy_above_hull_meV_per_atom": 326, "magnetic_order": "none"}, "notes_on_the_results": {"notes": ["Without the coupling, neither edge is a threefold level that lies clear of the other bands, so no split-off energy is given.", "Spins at the valence edge: the band's two branches lie within 1 meV of each other. Near Γ they have no splitting that is linear in k, or one with a coefficient under 0.05 eV Å.", "Spins at the conduction edge: the band's two branches lie within 1 meV of each other. Near Γ they have no splitting that is linear in k, or one with a coefficient under 0.05 eV Å.", "The remaining notes are on the crystal's structure and ground state.", "Its volume ends 7% smaller than in the measured structure from which it began. The calculation leaves out thermal and zero-point expansion."]}, "run_times": {"this_property": ["r²SCAN single point (52 atoms, 16 k-points): 36 s on 4 vCPUs (Intel Xeon).", "r²SCAN single point (52 atoms, 60 k-points): 35 s on 16 vCPUs (Intel Xeon).", "r²SCAN single point with band energies, 2 runs (52 atoms, 16 k-points): 6 s (bands at 4 k-points) and 63 s (bands at 54 k-points) on 16 vCPUs.", "r²SCAN+SOC single point with band energies (52 atoms, 16 k-points, with a search for the band edges over many further k-points): 6.5 min on 16 vCPUs (Intel Xeon).", "Together these used 2.2 vCPU-hours."]}}